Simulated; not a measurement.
{"series": "Rh adatoms on faces of Rh", "what_changes": "the face", "about": "These values are gathered from the members' own records, and the series may have further members that aren't given here. A pair of members is compared in the methods that have both. The methods disagree on it if two put it in opposite orders, each by more than any stated margin, and it's otherwise too close to tell if one is within that margin. Signs are counted likewise. A percentage is null where the mean size is within the margin. Agreement between methods doesn't show that they're right.", "quantities": [{"quantity": "barrier for hopping, in the easiest direction, in eV", "methods_and_checks": ["Plane-wave PAW in the DFT code. Sites and paths were searched on a learned potential that was corrected to each member's first method, and were converged in every semilocal one, while any hybrid's values are single points. A barrier for hopping is the highest saddle on the lowest route that was found from the adatom's lowest site to a copy of it, less that site's energy. On flat faces, mostly of metals, r²SCAN+rVV10's barriers have a median error of 26% against 87 measurements, which misses our mark of 20%."], "members": [{"member": "Rh(100)", "note": "Its own record lists a doubt.", "r²SCAN+rVV10": 0.937, "PBEsol": 1.012, "RPBE": 0.859}, {"member": "Rh(110)", "note": "Its own record lists a doubt.", "PBEsol": 0.578, "r²SCAN+rVV10": 0.591, "RPBE": 0.49}, {"member": "Rh(111)", "note": "Its own record lists a doubt.", "PBEsol": 0.144, "r²SCAN+rVV10": 0.134, "RPBE": 0.126}], "agreement": {"margin": 0.02, "all methods": {"on_each_member's_sign": {"agree": 3, "disagree": 0}, "on_each_pair's_order": {"agree": 3, "disagree": 0}}, "PBEsol against r²SCAN+rVV10": {"on_each_member's_sign": {"agree": 3, "disagree": 0}, "on_each_pair's_order": {"agree": 3, "disagree": 0}, "mean_difference": 0.024, "mean_absolute_difference_as_percent_of_the_mean_size": 5.9, "mean_absolute_difference_in_changes_between_members_as_percent_of_their_mean_size": 11.0}, "RPBE against r²SCAN+rVV10": {"on_each_member's_sign": {"agree": 3, "disagree": 0}, "on_each_pair's_order": {"agree": 3, "disagree": 0}, "mean_difference": -0.0623, "mean_absolute_difference_as_percent_of_the_mean_size": 11.3, "mean_absolute_difference_in_changes_between_members_as_percent_of_their_mean_size": 11.6}}}, {"quantity": "barrier for exchange with a surface atom, in eV", "methods_and_checks": ["Plane-wave PAW in the DFT code. Sites and paths were searched on a learned potential that was corrected to each member's first method, and were converged in every semilocal one, while any hybrid's values are single points. In an exchange the adatom takes a surface atom's place, and that atom becomes the adatom. On flat faces, mostly of metals, r²SCAN+rVV10's barriers have a median error of 26% against 87 measurements, which misses our mark of 20%."], "members": [{"member": "Rh(100)", "note": "Its own record lists a doubt.", "r²SCAN+rVV10": 1.143, "PBEsol": 1.326, "RPBE": 1.084}, {"member": "Rh(110)", "note": "Its own record lists a doubt.", "PBEsol": 0.877, "r²SCAN+rVV10": 0.796, "RPBE": 0.774}], "agreement": {"margin": 0.02, "all methods": {"on_each_member's_sign": {"agree": 2, "disagree": 0}, "on_each_pair's_order": {"agree": 1, "disagree": 0}}, "PBEsol against r²SCAN+rVV10": {"on_each_member's_sign": {"agree": 2, "disagree": 0}, "on_each_pair's_order": {"agree": 1, "disagree": 0}, "mean_difference": 0.132, "mean_absolute_difference_as_percent_of_the_mean_size": 13.6, "mean_absolute_difference_in_changes_between_members_as_percent_of_their_mean_size": 29.4}, "RPBE against r²SCAN+rVV10": {"on_each_member's_sign": {"agree": 2, "disagree": 0}, "on_each_pair's_order": {"agree": 1, "disagree": 0}, "mean_difference": -0.0405, "mean_absolute_difference_as_percent_of_the_mean_size": 4.2, "mean_absolute_difference_in_changes_between_members_as_percent_of_their_mean_size": 10.7}}}, {"quantity": "adsorption energy, in eV", "methods_and_checks": ["Plane-wave PAW in the DFT code. Sites and paths were searched on a learned potential that was corrected to each member's first method, and were converged in every semilocal one, while any hybrid's values are single points. An adsorption energy is from the clean slab and the free atom, and is negative where the atom binds. Against 26 measured adsorption energies of metal atoms, nearly all on metals, r²SCAN+rVV10's median error is 26% (0.53 eV; always guessing the measured median gives 15%), and it binds too strongly in 21. That misses our mark of 10%."], "members": [{"member": "Rh(100)", "note": "Its own record lists a doubt.", "r²SCAN+rVV10": -4.967, "PBEsol": -5.741, "RPBE": -4.318}, {"member": "Rh(110)", "note": "Its own record lists a doubt.", "PBEsol": -6.024, "r²SCAN+rVV10": -5.165, "RPBE": -4.484}, {"member": "Rh(111)", "note": "Its own record lists a doubt.", "PBEsol": -4.954, "r²SCAN+rVV10": -4.167, "RPBE": -3.642}], "agreement": {"margin": 0.02, "all methods": {"on_each_member's_sign": {"agree": 3, "disagree": 0}, "on_each_pair's_order": {"agree": 3, "disagree": 0}}, "PBEsol against r²SCAN+rVV10": {"on_each_member's_sign": {"agree": 3, "disagree": 0}, "on_each_pair's_order": {"agree": 3, "disagree": 0}, "mean_difference": -0.807, "mean_absolute_difference_as_percent_of_the_mean_size": 16.9, "mean_absolute_difference_in_changes_between_members_as_percent_of_their_mean_size": 8.5}, "RPBE against r²SCAN+rVV10": {"on_each_member's_sign": {"agree": 3, "disagree": 0}, "on_each_pair's_order": {"agree": 3, "disagree": 0}, "mean_difference": 0.618, "mean_absolute_difference_as_percent_of_the_mean_size": 13.0, "mean_absolute_difference_in_changes_between_members_as_percent_of_their_mean_size": 15.6}}}]}